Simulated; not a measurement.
{"formula": "KCuCrCl6", "space_group": "C2", "property": "altermagnetism and spin splitting", "method": {"name": "r²SCAN+U+rVV10 (U = 3 eV on Cu and 1 eV on Cr)", "program": "dft", "known_error": "Its classing of a given order agreed with a second analysis for all 137 antiferromagnets in our tests, so it is as sure as the calculated order and structure."}, "notes": ["These values belong to the calculated collinear order, which may well not be the real one, and another order would have others.", "The remaining notes are on the crystal's structure and ground state.", "In our tests on five chlorides and bromides, the gap in r²SCAN with a U was up to 1.5 eV too narrow.", "r²SCAN+U+rVV10 can choose the wrong magnetic order, or give one to a crystal that really has none.", "With a U, an order of the d orbitals can distort a crystal far more than it really does."], "caution": "The crystal's structure or ground state is in some doubt; see the notes after the results.", "structure": {"cell": {"a": 6.387, "b": 10.41, "c": 6.828, "beta": 92.82}, "sites": [["K", "2a", 0, 0, 0], ["Cu", "2b", 0, 0.3178, 0.5], ["Cr", "2b", 0, 0.6542, 0.5], ["Cl", "4c", 0.1263, 0.4817, 0.7016], ["Cl", "4c", 0.1626, 0.7979, 0.7169], ["Cl", "4c", 0.1903, 0.1633, 0.6781]], "relaxed_in": "r²SCAN+U+rVV10 (U = 3 eV on Cu and 1 eV on Cr)", "starting_structure": "a calculated one from the Alexandria database"}, "values": {"is_altermagnet": false, "largest_spin_moment_within_a_sphere_μB": 2.7}, "ground_state": {"method": "r²SCAN+U+rVV10", "program": "dft", "energy_above_hull_meV_per_atom": 35, "magnetic_order": "antiferromagnetic", "kind_of_order_is_decided_in_this_method": false}, "notes_on_the_results": {"notes": ["In the calculated order, spins are parallel out to 3.50 Å, and opposed in all of the Cr–Cu pairs at 3.62 Å. The real crystal's pattern can be another.", "It isn't an altermagnet, since a translation takes one spin's atoms to the other's, which makes the two spins' bands the same at every k-point. None of the orders that were searched is one.", "The remaining notes are on the crystal's structure and ground state.", "The crystal's relaxation began in space group P312 with 9 atoms in the primitive cell, and didn't keep that symmetry.", "The magnetic order is undecided, since the lowest states are too close to rank with confidence."]}}